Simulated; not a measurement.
{"formula": "Hf2ZnN", "space_group": "R-3m", "property": "Bader charges", "method": {"name": "r²SCAN, with Bader's analysis of the density", "program": "our DFT code", "known_error": "In our tests on over 100 crystals, our DFT code's and VASP's mean charges of an element differed by 0.01 e in the median, and by about 0.3 e at most, in perchlorates, where our DFT code's match a calculation with all the electrons."}, "notes": ["A Bader charge is not an oxidation state: in a salt it's usually smaller, and in an alloy it also counts how the atoms share the space.", "Our own script averages the atoms' charges, and gives any maximum of the density on a bond between two like atoms of a non-metal or metalloid to those atoms.", "Electrons between the atoms, as in an electride, count as an atom's unless the density has a maximum there.", "The values leave out spin–orbit coupling."], "caution": "The crystal's structure or ground state is in some doubt; see the notes after the results.", "structure": {"cell": {"a": 3.214, "c": 20.624}, "sites": [["Hf", "6c", 0, 0, 0.2274], ["Zn", "3a", 0, 0, 0], ["N", "3b", 0, 0, 0.5]], "relaxed_in": "r²SCAN", "starting_structure": "a calculated one from the Alexandria database"}, "values": {"mean_charges_e": {"Hf": 1.57, "Zn": -1.15, "N": -2.0}, "mean_basin_volumes_Å3": {"Hf": 14.0, "Zn": 21.6, "N": 11.8}}, "ground_state": {"method": "r²SCAN", "program": "our DFT code", "energy_above_hull_meV_per_atom": 87, "magnetic_order": "none"}, "notes_on_the_results": {"notes": ["The remaining notes are on the crystal's structure and ground state.", "Another structure of this formula, one built by analogy with a form of Ti₂ZnN, in space group Cmcm, lies 46 meV per atom below the crystal."]}, "run_times": {"this_property": ["Our DFT code, r²SCAN single point with Bader charges (4 atoms, 4,096 k-points): 31 s on 4 vCPUs (AMD EPYC)."]}}